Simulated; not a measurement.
{"formula": "Zr2IrGe", "space_group": "P2_1/m", "property": "optical response and colour of a metal", "method": {"name": "r²SCAN", "program": "dft", "known_error": "In our tests on 21 metals, its reflectance near 633 nm missed the measured one by 4 percentage points in the median, but by 19 to 28 in copper, TiN and AuAl₂, and in an earlier test by 38 in VN."}, "notes": ["The spectrum is that of independent particles, without local fields or spin–orbit coupling. The free electrons' damping isn't calculated, but taken as 0.1 eV. The transitions between bands are smeared by 0.1 eV, and their lifetimes, which would smooth peaks and dips, are left out.", "A reflectance is a flat surface's at normal incidence, and the colour is that of its mirror reflection in daylight. They and ε are means over polarisations. The film is free-standing and has that mean ε, and the sunlight is AM1.5G. The sphere is far smaller than the wavelength, and a value for a range is a mean over photon energy.", "The lowest plasmon is taken as the first energy at which ε₁ rises through zero with an ε₂ under 2, or under 5 if that zero is sharp. The strongest peak of energy loss can lie far higher. Over 8 eV ε₁ often grazes zero, so the plasmon can be many eV wide, and another zero could have counted. Its energy hasn't been tested against measurement."], "values": {"unscreened_plasma_energy_of_free_electrons_eV": 3.86, "least_unscreened_plasma_energy_over_polarisations_eV": 3.15, "polarisation_of_plasmon_and_onset": "in the direction in which the crystal conducts best", "lowest_plasmon_eV": 17.08, "interband_onset_eV": null, "reflectance_percent": {"450 nm": 45, "550 nm": 48, "633 nm": 51, "650 nm": 52}, "permittivity_at_633_nm": {"ε1": 1.8, "ε2": 19}, "interband_ε2": {"0.5 eV": 55, "0.75 eV": 30, "1 eV": 29, "1.25 eV": 24, "1.5 eV": 23, "2 eV": 18, "3 eV": 13, "5 eV": 12}, "colour_CIELAB": {"L*": 75, "a*": 1, "b*": 3, "C*": 3}, "sunlight_absorbed_by_an_opaque_piece_percent": 46, "daylight_through_a_10_nm_film_percent": 26, "width_of_hyperbolic_range_eV": 0.0, "absorption_of_a_small_sphere_in_water_um2_per_um3": {"400 to 700 nm": 14, "700 to 1350 nm": 5.6}, "mean_interband_ε2_from_800_to_2500_nm": 29}, "structure": {"cell": {"a": 5.447, "b": 3.982, "c": 7.605, "beta": 111.3}, "sites": [["Zr", "2e", 0.2047, 0.25, 0.4389], ["Zr", "2e", 0.2254, 0.25, 0.9136], ["Ir", "2e", 0.6627, 0.25, 0.2897], ["Ge", "2e", 0.6776, 0.25, 0.7934]], "relaxed_in": "r²SCAN", "starting_structure": "a calculated one from the Alexandria database"}, "ground_state": {"method": "r²SCAN", "program": "dft", "energy_above_hull_meV_per_atom": 23, "magnetic_order": "none"}, "notes_on_the_results": {"notes": ["The free electrons' plasma energy is 3.86 eV (4.4 at 4° from c, 4.0 along b and 3.1 nearly perpendicular to the bc plane). The plasmon is given for light polarised in the direction in which the crystal conducts best. That polarisation's ε₁ first rises through zero at 2.01 eV, but with an ε₂ of 15 that is too damped to count as a plasmon. The lowest zero that is sharp, or has little loss, is the plasmon at 17.08 eV.", "For light polarised in the direction in which the crystal conducts best, the ε₂ of the transitions between bands is already over 1 at 0.3 eV, the lowest energy that is looked at, so no onset is given. A clear window, in which it stays under 1 just above the plasmon, is looked for only where the plasmon lies under 5 eV.", "At 633 nm, by axis, ε is −0.47 + 15i at 3° from c, 2.0 + 16i nearly perpendicular to the bc plane and 3.9 + 24i along b. Depending on the polarisation, the reflectance runs from 49 to 55%, a contrast of 5 points by the unrounded values.", "The absorption of a small sphere of it in water has no strong, clear peak between 0.5 and 5 eV, but rises to 42 μm² per μm³ by 5 eV. The sphere's plasmon needs ε₁ near −3.5 and a small ε₂.", "From 0.78 eV to 2.00 eV, ε₁ is negative for one polarisation and positive for another, and that is the widest of several such stretches. But to count as hyperbolic it has to be larger in size than ε₂ in both, and no such range is 0.05 eV wide. Within that stretch it comes nearest at 1.24 eV, where ε is −7.2 + 23i at 9° from c and 7.4 + 24i along b."]}, "run_times": {"this_property": ["r²SCAN single point with independent-particle optics (8 atoms, 378 k-points, 189-point k-mesh for the optics, 133 bands, k·p interpolation between the k-points): 83 s on 4 vCPUs (AMD EPYC)."]}}